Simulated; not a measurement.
{"formula": "Ba6NiPt2", "space_group": "C2/m", "property": "orbital make-up of the electronic states", "method": {"name": "r²SCAN+rVV10, with Löwdin's projections of the states", "program": "our DFT code", "known_error": "In our tests on 61 crystals, our DFT code and VASP agreed within 0.05 eV on a centre and 1 point on a share nine times in ten, but another choice of orbitals often changes a share by 10 to 60% of itself, and typically moves a centre by 0.1 eV, or by 0.3 for an early metal's d and 0.7 for a metal's p."}, "notes": ["Our DFT code projects the states on free atoms' orbitals, made orthogonal by Löwdin's method, and our own script averages over energy, so counts and shares are approximate.", "A shell's centre is the mean energy of the middle 80% of its filled states, over all its element's atoms, and its marks are the means around their 10% and 90% points. Its count includes its share of the bonds, so a formally empty shell has one too.", "Energies are from the Fermi level, and states are counted down to −12 eV, or −17 for Ba 5p. A shell may have gaps between its marks, so its centre is a mean and needn't be a level. Weight in a distant band can pull a mark far out, and the centre too.", "Densities of states are of both spins, and are converged to about 5%, except beside narrow peaks and in dips. Those at the Fermi level are averaged over about 0.1 eV, so beside a steep edge they take in its tail.", "The rest of the states lies in shells that aren't named, such as most elements' outer s, or in no orbital, as between the atoms. Most metals' empty p shells aren't projected on, so their neighbours' counts and shares take in part of that weight.", "The empty d shell of Ba is projected on for the shares, and not for the counts.", "The d shell of Ba is wide enough to take in part of the neighbours' states, so its weight at the Fermi level can be too high.", "These states are calculated without spin–orbit coupling, which would split Ba 5p and Pt 5d."], "structure": {"cell": {"a": 19.653, "b": 4.526, "c": 9.032, "beta": 103.02}, "sites": [["Ba", "4i", 0.1604, 0, 0.0937], ["Ba", "4i", 0.1712, 0, 0.5697], ["Ba", "4i", 0.4954, 0, 0.7665], ["Ni", "2a", 0, 0, 0], ["Pt", "4i", 0.3338, 0, 0.6686]], "relaxed_in": "r²SCAN+rVV10", "starting_structure": "a calculated one from the Alexandria database"}, "values": {"filled_shells": {"Ba 5p": {"electrons_per_atom": 6.0, "centre_eV": -14.12, "lower_mark_eV": -14.4, "upper_mark_eV": -13.9}, "Ni 3d": {"electrons_per_atom": 9.2, "centre_eV": -1.32, "lower_mark_eV": -1.4, "upper_mark_eV": -1.2}, "Pt 5d": {"electrons_per_atom": 9.5, "centre_eV": -3.01, "lower_mark_eV": -3.3, "upper_mark_eV": -2.8}}, "states_at_the_fermi_level_per_eV_per_atom": 0.46, "mean_states_per_eV_per_atom_in_ranges_from_the_fermi_level": {"−1.5 to 0 eV": 1.14, "−0.3 to 0 eV": 0.46, "0 to 0.3 eV": 0.65, "0 to 1.5 eV": 1.12}, "shares_at_the_fermi_level_percent": {"Ba 5d": 65, "Ni 3d": 2, "Pt 5d": 1, "the rest": 32}, "states_at_the_fermi_level_per_eV_per_atom_of_its_element": {"Ba 5d": 0.45, "Ni 3d": 0.075, "Pt 5d": 0.028}}, "ground_state": {"method": "r²SCAN+rVV10", "program": "our DFT code", "energy_above_hull_meV_per_atom": 69, "magnetic_order": "none"}, "notes_on_the_results": {"notes": ["Within 1.5 eV of the Fermi level the density of states, per eV and atom and averaged over about 0.1 eV, is highest (4.28) at −1.30 eV. It stays above half of that from −1.43 to −1.23 eV. Within 1.5 eV of the Fermi level it is lowest (0.45) at −0.10 eV."]}, "run_times": {"this_property": ["Our DFT code, r²SCAN+rVV10 single point with density of states, 2 runs (9 atoms, 256 k-points, 1,800-point k-mesh for the density of states): 1.7 to 1.9 min each on 16 vCPUs (AMD EPYC).", "Of these, the runs added for the analysis of the shells (methods run: r²SCAN+rVV10) used 30 vCPU-minutes.", "Of these, the runs added for the analysis of the Fermi level (methods run: r²SCAN+rVV10) used 27 vCPU-minutes.", "A calculation may also rest on runs that weren't added for it."]}}